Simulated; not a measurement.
{"formula": "Fr2AgCl4", "space_group": "P4/mmm", "property": "refractive index and optical absorption", "method": {"name": "r²SCAN+rVV10 by independent particles, moved to HSE06's gap, without excitons, local fields, phonons or spin–orbit coupling", "program": "dft", "known_error": "We have no test on magnets, and in our tests on 54 other crystals with direct gaps over 1.2 eV, it missed the refractive index measured below the gap by 3% on average."}, "notes": ["The onsets share the error of HSE06's gap. We have no test on such magnets, and in our tests on 44 magnetic insulators of 3d metals HSE06 missed the measured gap by 0.7 eV on average.", "The remaining notes are on the crystal's structure and ground state.", "Nearly all the compounds of Fr from which the hull is built are copies of like elements' compounds, so a missing competing phase is likelier than usual.", "Without a U, the gap in r²SCAN+rVV10 of a compound with moments on an open d shell can be several times too narrow.", "r²SCAN+rVV10 can choose the wrong magnetic order, or give one to a crystal that really has none."], "caution": "Some of these results are doubtful; see the notes after them.", "structure": {"cell": {"a": 7.764, "c": 4.562}, "sites": [["Fr", "2e", 0, 0.5, 0.5], ["Ag", "1a", 0, 0, 0], ["Cl", "4j", 0.2225, 0.2225, 0]], "relaxed_in": "r²SCAN+rVV10", "starting_structure": "a guess, made by putting other elements into another crystal's structure, with its cell estimated from like compounds, by learned potentials and a fit to DFT's volumes"}, "values": {"refractive_index_at_long_wavelengths": 1.76, "electronic_permittivity": 3.09, "refractive_index_at_589_nm": 1.67, "refractive_index_at_589_nm_by_polarisation": {"across c": 1.7, "along c": 1.6}, "birefringence_at_long_wavelengths": 0.251, "birefringence_at_589_nm": 0.095, "abbe_number": null, "onset_of_direct_absorption_at_1_per_μm_eV": 1.73, "onset_above_band_gap_eV": 0.02, "onset_of_direct_absorption_at_10_per_μm_eV": 1.73, "direct_absorption_at_589_nm_per_μm": 0, "efficiency_of_an_ideal_solar_cell_0.5_μm_thick_by_direct_absorption_percent": 6.9}, "ground_state": {"method": "r²SCAN+rVV10", "program": "dft", "energy_above_hull_meV_per_atom": 81, "magnetic_order": "antiferromagnetic"}, "notes_on_the_results": {"notes": ["Every transition is moved up by 0.97 eV, which makes the least direct gap 1.73 eV, as in HSE06. That is also its band gap, to within 0.02 eV.", "The transition across r²SCAN+rVV10's least direct gap is weak: its Kane energy 2|p|²/m is 0.08 eV, as a mean over polarisations (0.11 across c and 0.00 along c). The first transition at that point whose mean Kane energy is 1 eV or more lies 2.46 eV higher. But absorption is strong just above that gap, so the transition across the least direct gap doesn't describe the edge.", "Some polarisation reaches 1 per μm at 1.73 eV, but from 4.61 to 5.90 eV none does, and only at 6.20 eV do they all. By axis, it is first reached at 1.73 eV across c and 6.20 eV along c. In between, the strongest absorption falls back to 0.00 per μm, at 1.96 eV.", "Up to 9 eV, the mean ε₂, smoothed by 0.1 eV, has peaks of 1.7 at 3.1 eV, 5.7 at 4.2 eV, 0.92 at 6.9 eV and 1.6 at 8.0 eV.", "The mean index rises by 0.3989 from 656 to 486 nm, for an Abbe number of 1.7, which doesn't count, since the crystal absorbs at or near those wavelengths.", "Sunlight (AM1.5G) offers 22.1 mA/cm² above the band gap of 1.71 eV, of which a film 500 nm thick on a mirror, with no reflection at its front, absorbs 5.5. With only the radiative loss of a perfect absorber with that gap, a film's efficiency would be 6.9%. That is as uncertain as the absorption near the edge.", "The shift exceeds the gap that it corrects, so the strength of the absorption near the edge is uncertain. Where that absorption is strong, the index is uncertain too, even at long wavelengths. In a magnet one shift for all transitions is crude, and those within an ion's own shell, which colour many such crystals, are missing.", "A weaker band lies below the main absorption, and the onset at 1 per μm may be either's."]}, "run_times": {"this_property": ["HSE06 single point with band energies (14 atoms, 2×2×2 k-mesh, bands at 3 k-points, spin-polarised): 27 s on 32 vCPUs (Intel Xeon).", "r²SCAN+rVV10 single point with independent-particle optics, 2 runs (14 atoms, 4×4×4 k-mesh, spin-polarised): 46 s (1 k-point for the optics, 25 empty bands) and 4.6 min (92 empty bands, k·p interpolation between the k-points) on 16 vCPUs (Intel Xeon).", "Together these used 1.7 vCPU-hours."]}}